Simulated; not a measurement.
{"material": "a (111) superlattice of perovskite SrTiO₃ and SrHfO₃, with 2 and 2 planes of cations in turn, stress-free", "wanted": "its permittivity, soft modes and gap, as a capacitor's dielectric", "series": ["a (111) superlattice of perovskite SrTiO₃ and another oxide, with 2 and 2 planes of cations in turn, stress-free: that oxide changes", "a (111) superlattice of perovskite SrTiO₃ and SrHfO₃, stress-free: the number of planes of each changes", "a (hkl) superlattice of perovskite SrTiO₃ and SrHfO₃, with 2 and 2 planes of cations in turn, stress-free: the layers' plane changes"], "method": "Plane-wave PAW DFT in VASP 6.6.1 (a patched build, r10), at 0 K and without spin, in a neutral periodic cell, Sr₈Ti₄Hf₄O₂₄. It has a cutoff of 600 eV, mostly the GW potentials, a correction for Pulay stress, and 8 k-points, moved a quarter of a step off Γ. The learned potential PET-MAD searched for distortions from 34 shaken starts, and PBEsol relaxed its lowest 3 minima and went on from the lowest. Each functional relaxed the atoms and the lattice itself, and went on downhill wherever a vibration at Γ was unstable, alone or with a strain, whose stiffness was taken from the learned potential. So only distortions with this cell's period were tried. Force constants are by central differences: along all 117 directions in PBEsol, and along the soft and polar ones (26 in r²SCAN+rVV10 and 27 in the LDA) in the others, with PBEsol's between the rest. Optical permittivities and Born charges are by perturbation theory, which VASP doesn't have for meta-GGAs. So each permittivity that is labelled r²SCAN+rVV10 has that functional's structure and forces, but PBEsol's optical part and Born charges on that structure. For fields of 1 MV/cm, the atoms are relaxed at fixed strain under the field's forces on their zero-field Born charges, with the symmetry that the field leaves. Gaps are on a finer mesh through Γ. A hybrid's is for the r²SCAN+rVV10 structure, as PBEsol's gap there plus the hybrid's change from it on a coarse mesh. The dielectric-dependent hybrid is PBE0 with its share of exact exchange set to 1 over PBEsol's mean optical permittivity there.", "definitions": "Permittivities are relative and at fixed strain, for one domain with classical ions at 0 K, and have no part from moving walls, hopping defects or carriers. a, b and c are the conventional axes of the ideal perovskite structure, as this cell deforms them. Where it shears them, values along a, b and c are along the three perpendicular directions that lie nearest to them. A mean is a third of the trace. A numerical range is for every force constant being 0.1 eV/Å² stiffer or softer, and a permittivity is given as over a value where a direction that carries a dipole is too flat to resolve. The permittivity between two fields is the change in electric displacement over the change in field, each applied to the relaxed cell. An axis's soft mode is the lowest transverse vibration that gives at least a tenth of the ions' permittivity along it, or else the one that gives most. Where several give about a tenth, a slight change in the forces can change which that is. A negative frequency is an imaginary one. A polar distortion is one that allows a polarisation which the ions on their ideal sites wouldn't, and may be only a dopant's off-centring. Shifts are from the nearest ideal sites, less the anions' mean shift. Their polarisation has no part from the electrons, and includes that of the atoms that move around a dopant or vacancy, which isn't ferroelectricity. Space groups hold within 0.012 Å, and coordinations are Hoppe's effective ones. A cell's framework is the bonds of the cations on Ti's sites, up to 1.3 times each one's mean length. The cell counts as its phase while it keeps most of the ideal framework's bonds, gains few others, and keeps roughly its shape, so it may be tilted, distorted, or rebuilt around a dopant.", "known_errors": ["Against measurements, where the first method is judged by marks that were set beforehand. In these checks alone, a cell with any polar distortion counts as having a 1/ε of 0, since none of the measured crystals is ferroelectric.", "1/ε of titanates and KTaO₃ at room temperature, in r²SCAN+rVV10, PBEsol and the LDA: 5 values are off by a mean 46%, 61% and 32%, or with signs −43%, −61% and −12% (mark 20%). That misses. Scored again afterwards, with each polar cell's own permittivity: 5 values are off by a mean 36%, 42% and 32%, or with signs −33%, −41% and −12%.", "1/ε of rutile, titanates and BaZrO₃ under 50 K, in r²SCAN+rVV10, PBEsol and the LDA: 6 values are off by a mean 32%, 49% and 31%, or with signs −27%, −49% and −2.7% (mark 20%). That misses.", "1/ε between undoped oxides or their axes, in r²SCAN+rVV10, PBEsol and the LDA: 20 changes are off by 23%, 24% and 26% of their mean size (mark 50%); the sign is right in 20, 20 and 20 of 20 (mark 80%). That passes. Scored again afterwards, with each polar cell's own permittivity: 20 changes are off by 24%, 26% and 26% of their mean size; the sign is right in 20, 19 and 20 of 20.", "Whether a crystal, alloy or strained film is ferroelectric when cold, in r²SCAN+rVV10, PBEsol and the LDA: it's right in 17, 15 and 17 of 19 (mark 80%). That passes.", "SrTiO₃'s permittivity between ±1 MV/cm at room temperature, from a fit that is probably extrapolated, and which of two directions in rutile a field lowers more, in r²SCAN+rVV10, PBEsol and the LDA: 1 value is off by 39%, 54% and 17%, or with signs 39%, 54% and 17% (mark 30%); the sign is right in 1, 1 and 1 of 1 (mark 100%). That misses.", "Undoped oxides' soft modes at room temperature, in r²SCAN+rVV10, PBEsol and the LDA: 11 values are off by a mean 17%, 27% and 15%, or with signs −14%, −27% and −9% (mark 15%). That misses.", "Undoped oxides' lattice constants at room temperature, in r²SCAN+rVV10, PBEsol and the LDA: 12 values are off by a mean 0.2%, 0.3% and 1.2%, or with signs −0.2%, −0.3% and −1.2% (mark 0.5%). That passes.", "Undoped oxides' optical permittivity, which for the first method is PBEsol's on its structure, in r²SCAN+rVV10, PBEsol and the LDA: 7 values are off by a mean 15%, 16% and 15%, or with signs 15%, 16% and 15% (mark 10%). That misses.", "Undoped oxides' gaps, mostly optical ones, in HSE06, the dielectric-dependent hybrid, r²SCAN+rVV10, PBEsol and the LDA: 18 values are off by a mean 8%, 6%, 29%, 42% and 40%, or with signs −2.6%, 3.0%, −29%, −42% and −40% (mark 10%); 11 changes are off by 38%, 20%, 38%, 48% and 43% of their mean size (mark 50%); the sign is right in 10, 11, 10, 9 and 10 of 11 (mark 80%). That passes.", "No superlattice has a check against measurements.", "Undoped SrTiO₃ is slightly ferroelectric here in r²SCAN+rVV10 and PBEsol, but not in the LDA, so a change that undoes this can raise its permittivity. The real crystal isn't polar even when cold, because of its ions' quantum motion, which is left out here.", "A ferroelectric cell's permittivity is that of one frozen domain. So a dopant or strain that makes it more polar can lower it here, and yet raise it at room temperature, by bringing the Curie point nearer. No such permittivity has a check against measurements.", "A finer k-mesh moved a soft mode's force constant by up to 0.1 eV/Å² in rutile, anatase and SrTiO₃, which is about 3% of a permittivity of 100, and 30% of one of 1,000. Equivalent axes can differ by as much. Four cases were repeated whole on finer meshes, which moved their gaps by under 1%.", "In the first 63 repeats in Quantum ESPRESSO, with other potentials, PBEsol's 1/ε differed by a median 3%. Soft crystals differed more: KTaO₃'s permittivity was about 330 here and 2,500 there, and BaO's 109 and 75.", "The learned potential slightly favours polar forms. Of the first 135 cells that were searched again from another seed, two ended lower, by 1 and 4 meV per formula unit. "], "static_permittivity_normal_to_the_layers": {"r²SCAN+rVV10": 59.2, "PBEsol": 70.2, "LDA": 58.7}, "static_permittivity_along_a_b_c": {"r²SCAN+rVV10": [91.8, 91.8, 89.5], "PBEsol": [120, 120, 110], "LDA": [79.6, 79.6, 78.3]}, "mean_static_permittivity": {"r²SCAN+rVV10": 91.0, "PBEsol": 117, "LDA": 79.1}, "principal_static_permittivities": {"r²SCAN+rVV10": [58.0, 96.7, 118], "PBEsol": [68.9, 120, 161], "LDA": [57.0, 81.1, 99.3]}, "optical_permittivity_along_a_b_c": {"PBEsol on the r²SCAN+rVV10 structure": [5.27, 5.27, 5.25], "PBEsol": [5.27, 5.27, 5.25], "LDA": [5.29, 5.29, 5.27]}, "normal to the layers": {"static_permittivity's_numerical_range": {"r²SCAN+rVV10": [56.8, 62.2], "PBEsol": [66.7, 74.7], "LDA": [56.1, 62.0]}, "permittivity_between_fields_of_±1_MV_per_cm": {"r²SCAN+rVV10": 59.2, "PBEsol": 69.5, "LDA": 58.2}, "polarisation_gained_in_each_field_uC_per_cm2": {"r²SCAN+rVV10": [5.18, 5.12], "PBEsol": [6.08, 6.05], "LDA": [5.12, 5.0]}, "energy_stored_in_each_field_J_per_cm3": {"r²SCAN+rVV10": [2.59, 2.55], "PBEsol": [3.01, 3.01], "LDA": [2.56, 2.49]}}, "soft_mode_along_a_b_c_per_cm": {"r²SCAN+rVV10": [87, 87, 99], "PBEsol": [71, 71, 92], "LDA": [94, 94, 107]}, "its_share_of_the_ions'_permittivity": {"r²SCAN+rVV10": [0.14, 0.14, 0.11], "PBEsol": [0.11, 0.11, 0.32], "LDA": [0.13, 0.13, 0.15]}, "the_cell's_lowest_and_highest_optical_vibration_per_cm": {"PBEsol": [65, 838]}, "gap_eV": {"r²SCAN+rVV10": 3.04, "PBEsol": 2.65, "LDA": 2.68, "HSE06": 4.19, "dielectric-dependent hybrid": 4.37}, "dielectric-dependent_hybrid's_share_of_exact_exchange": 0.19, "space_group": {"r²SCAN+rVV10": "Pc, barely polar", "PBEsol": "Pc, barely polar", "LDA": "Pc, barely polar"}, "a_b_c_A": {"r²SCAN+rVV10": [3.994, 3.994, 3.981], "PBEsol": [3.988, 3.988, 3.977], "LDA": [3.954, 3.954, 3.941]}, "angles_deg": {"r²SCAN+rVV10": [89.9, 89.9, 89.8], "PBEsol": [89.8, 89.8, 89.9], "LDA": [89.8, 89.8, 89.8]}, "volume_per_formula_unit_A3": {"r²SCAN+rVV10": 63.5, "PBEsol": 63.26, "LDA": 61.59}, "mean_polar_shift_of_Ti_along_a_b_c_A": {"r²SCAN+rVV10": [0.006, 0.006, -0.017], "PBEsol": [0.004, 0.004, -0.01], "LDA": [0.006, 0.006, -0.015]}, "polarisation_of_the_ions'_shifts_by_formal_charges_uC_per_cm2": {"r²SCAN+rVV10": 0.5, "PBEsol": 0.3, "LDA": 0.3}, "mean_angle_at_the_anions_that_join_octahedra_deg": {"r²SCAN+rVV10": 163.8, "PBEsol": 162.4, "LDA": 161.5}, "what_explains_them_in_r²SCAN+rVV10": {"by_element": {"Sr": {"mean_bond_A": 2.724, "shortest_bond_A": 2.52, "coordination": 9.8, "largest_shift_A": 0.17, "mean_PBEsol_born_charge_along_a_b_c_e": [2.54, 2.54, 2.49]}, "Ti": {"mean_bond_A": 1.97, "shortest_bond_A": 1.935, "coordination": 6.0, "largest_shift_A": 0.03, "mean_PBEsol_born_charge_along_a_b_c_e": [6.58, 6.58, 6.59]}, "Hf": {"mean_bond_A": 2.06, "shortest_bond_A": 2.043, "coordination": 6.0, "largest_shift_A": 0.03, "mean_PBEsol_born_charge_along_a_b_c_e": [6.24, 6.24, 6.23]}, "O": {"largest_shift_A": 0.43, "mean_PBEsol_born_charge_along_a_b_c_e": [-2.98, -2.98, -2.97]}}, "framework's_bonds": {"ideal": 48, "lost": 0, "new": 0}, "valence_edge": {"over_the_mean_potential_at_the_oxygen_cores_eV": 121.85, "elements'_shares": {"O": 0.96}}, "conduction_edge": {"over_the_mean_potential_at_the_oxygen_cores_eV": 124.89, "elements'_shares": {"Ti": 0.83, "Hf": 0.08, "O": 0.05}}}, "changes": {"from": "perovskite SrTiO₃, stress-free", "1000 over the mean static permittivity": {"r²SCAN+rVV10": 9.5, "PBEsol": 5.5, "LDA": 11.1, "methods_agree_on_the_sign": "yes"}, "the gap, in eV": {"r²SCAN+rVV10": 0.66, "PBEsol": 0.53, "LDA": 0.7, "HSE06": 0.7, "dielectric-dependent hybrid": 0.95, "methods_agree_on_the_sign": "yes"}}, "r²SCAN+rVV10_structure": {"cell_A": [[3.986, -3.986, 0.0], [4.012, 4.012, 7.972], [-3.991, -3.991, 7.951]], "fractional_positions": {"Sr": "0.4898 0.0131 0.4955; 0.5134 0.2518 0.7457; 0.0102 0.0131 0.9955; 0.9866 0.2518 0.2457; 0.0139 0.4835 0.5068; 0.9870 0.7513 0.7508; 0.4861 0.4835 0.0068; 0.5130 0.7513 0.2508", "Ti": "0.0004 0.1270 0.6221; 0.0004 0.3724 0.8746; 0.4996 0.1270 0.1221; 0.4996 0.3724 0.3746", "Hf": "0.5002 0.6220 0.6280; 0.5005 0.8784 0.8749; 0.9998 0.6220 0.1280; 0.9995 0.8784 0.3749", "O": "0.0077 0.0354 0.4739; 0.2254 0.9839 0.7395; 0.9963 0.2297 0.7658; 0.7403 0.0015 0.7220; 0.4923 0.0354 0.9739; 0.2746 0.9839 0.2395; 0.7597 0.0015 0.2220; 0.5037 0.2297 0.2658; 0.2675 0.2534 0.5179; 0.7611 0.2670 0.5007; 0.4970 0.5183 0.4726; 0.2625 0.4697 0.7510; 0.7779 0.4892 0.7314; 0.5091 0.7142 0.7888; 0.2325 0.2534 0.0179; 0.0030 0.5183 0.9726; 0.2375 0.4697 0.2510; 0.9909 0.7142 0.2888; 0.2283 0.7567 0.5297; 0.7389 0.2670 0.0007; 0.7221 0.4892 0.2314; 0.7231 0.7816 0.5081; 0.2717 0.7567 0.0297; 0.7769 0.7816 0.0081"}}, "run_times": ["a search with the learned potential PET-MAD, 3 runs (20 to 40 atoms): 61 to 312 s each on 16 vCPUs (AMD EPYC, Intel Xeon).", "PBEsol relaxation in VASP, 4 runs (40 atoms): 419 to 1,202 s each on 32 vCPUs (AMD EPYC, Intel Xeon).", "PBEsol forces on displaced atoms in VASP, 7 runs (40 atoms): 1,295 to 2,615 s each on 32 vCPUs (AMD EPYC, Intel Xeon).", "r²SCAN+rVV10 relaxation in VASP (40 atoms): 1,048 s on 32 vCPUs (AMD EPYC).", "PBEsol permittivity and Born charges by perturbation theory in VASP, 2 runs (40 atoms): 2,135 to 2,431 s each on 32 vCPUs (AMD EPYC, Intel Xeon).", "r²SCAN+rVV10 forces on displaced atoms in VASP, 7 runs (40 atoms): 789 to 1,621 s each on 32 vCPUs (AMD EPYC, Intel Xeon).", "r²SCAN+rVV10 relaxation under constant forces in VASP, 3 runs (40 atoms): 1,413 to 1,632 s each on 32 vCPUs (AMD EPYC, Intel Xeon).", "r²SCAN+rVV10 levels on a fine mesh in VASP (40 atoms): 814 s on 32 vCPUs (AMD EPYC).", "PBEsol relaxation under constant forces in VASP, 2 runs (40 atoms): 288 to 563 s each on 32 vCPUs (AMD EPYC).", "PBEsol levels on a fine mesh in VASP, 2 runs (40 atoms): 744 to 1,115 s each on 32 vCPUs (AMD EPYC).", "LDA relaxation in VASP (40 atoms): 518 s on 32 vCPUs (AMD EPYC).", "LDA forces on displaced atoms in VASP, 4 runs (40 atoms): 153 to 1,517 s each on 32 vCPUs (AMD EPYC, Intel Xeon).", "LDA permittivity and Born charges by perturbation theory in VASP (40 atoms): 1,339 s on 32 vCPUs (AMD EPYC).", "LDA relaxation under constant forces in VASP, 2 runs (40 atoms): 394 to 474 s each on 32 vCPUs (AMD EPYC).", "LDA levels on a fine mesh in VASP (40 atoms): 806 s on 32 vCPUs (AMD EPYC).", "HSE06 single point in VASP, 3 runs (20 to 40 atoms): 371 to 1,758 s each on 32 vCPUs (AMD EPYC).", "dielectric-dependent hybrid single point in VASP (40 atoms): 1,733 s on 32 vCPUs (AMD EPYC).", "PBEsol relaxation in VASP, 4 runs (20 atoms): 121 to 316 s each on 16 vCPUs (AMD EPYC, Intel Xeon).", "PBEsol forces on displaced atoms in VASP, 4 runs (20 atoms): 451 to 1,289 s each on 16 vCPUs (AMD EPYC, Intel Xeon).", "r²SCAN+rVV10 relaxation in VASP, 3 runs (20 atoms): 293 to 1,237 s each on 16 vCPUs (AMD EPYC).", "PBEsol permittivity and Born charges by perturbation theory in VASP, 2 runs (20 atoms): 544 to 1,308 s each on 16 vCPUs (AMD EPYC).", "r²SCAN+rVV10 forces on displaced atoms in VASP, 5 runs (20 atoms): 593 to 840 s each on 16 vCPUs (AMD EPYC).", "LDA relaxation in VASP, 2 runs (20 atoms): 301 to 856 s each on 16 vCPUs (AMD EPYC).", "LDA forces on displaced atoms in VASP, 5 runs (20 atoms): 120 to 584 s each on 16 vCPUs (AMD EPYC).", "PBEsol levels on a fine mesh in VASP, 2 runs (20 atoms): 176 to 229 s each on 16 vCPUs (AMD EPYC)."]}